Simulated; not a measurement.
{"formula": "Nb4P2S21", "space_group": "C2", "property": "band gap under pressure", "method": {"name": "r²SCAN+rVV10, from cells of slightly less and more volume with the shape and atoms relaxed, at 0 K", "program": "dft", "known_error": "In our tests of r²SCAN on nine mostly stiff crystals without moments, the gap's dE/d ln V was on average 1.0 eV from the measured one and its dE/dP 7 meV per GPa, though a soft crystal's error per GPa can be many times that."}, "notes": ["Its molecules, chains or layers are only weakly bound to one another, so the modulus, and any slope per GPa, is rough.", "The remaining notes are on the crystal's structure and ground state.", "The gap in r²SCAN+rVV10 is typically 20 to 30% too narrow, by our tests."], "caution": "Some of these results are doubtful; see the notes after them.", "structure": {"cell": {"a": 26.099, "b": 7.507, "c": 13.047, "beta": 103.06}, "sites": [["Nb", "4c", 0.1427, 0, 0.1776], ["Nb", "4c", 0.1427, 0.878, 0.97], ["Nb", "4c", 0.1427, 0.0035, 0.4702], ["Nb", "4c", 0.1435, 0.88, 0.678], ["P", "4c", 0.1087, 0.3307, 0.3083], ["P", "4c", 0.1103, 0.549, 0.8081], ["S", "4c", 0.0015, 0.4396, 0.1541], ["S", "4c", 0.0547, 0.3355, 0.7755], ["S", "4c", 0.0528, 0.5428, 0.2837], ["S", "4c", 0.0719, 0.8138, 0.0689], ["S", "4c", 0.0719, 0.064, 0.5689], ["S", "4c", 0.0727, 0.0685, 0.014], ["S", "4c", 0.0721, 0.087, 0.2919], ["S", "4c", 0.0729, 0.7913, 0.7904], ["S", "4c", 0.0736, 0.8088, 0.5154], ["S", "4c", 0.1482, 0.5342, 0.96], ["S", "4c", 0.1499, 0.343, 0.1955], ["S", "4c", 0.1486, 0.3506, 0.4586], ["S", "4c", 0.1536, 0.5346, 0.6992], ["S", "4c", 0.1593, 0.1005, 0.8326], ["S", "4c", 0.1595, 0.7807, 0.3319], ["S", "4c", 0.2113, 0.8928, 0.8548], ["S", "4c", 0.2108, 0.9905, 0.3546], ["S", "4c", 0.2126, 0.0658, 0.083], ["S", "4c", 0.2123, 0.0757, 0.6281], ["S", "4c", 0.2125, 0.808, 0.1281], ["S", "4c", 0.2134, 0.818, 0.5829]], "relaxed_in": "r²SCAN+rVV10", "starting_structure": "a calculated one from the Materials Project"}, "values": {"gap_slope_with_pressure_meV_per_GPa": -48.7, "gap_slope_with_log_volume_eV": 0.83, "least_direct_gap_slope_with_log_volume_eV": 0.83, "hydrostatic_bulk_modulus_GPa": 17.1}, "ground_state": {"method": "r²SCAN+rVV10", "program": "dft", "energy_above_hull_meV_per_atom": 0, "band_gap_eV": 1.44, "magnetic_order": "none"}, "notes_on_the_results": {"notes": ["With 2% less and more volume (steps of 0.02 in ln V), and the shape and atoms relaxed, the pressure changes by +0.37 and −0.31 GPa, which is a bulk modulus of 17.1 GPa. Each 1% of volume changes a by 0.50%, b by 0.50% and c by 0.08%, and the angles too.", "The r²SCAN+rVV10 gap changes by −16 meV when squeezed and by +17 meV when stretched, so dE/d ln V is 0.83 eV and dE/dP is −48.7 meV per GPa.", "The gap stays direct, so the least direct gap has nearly the same slope.", "A slope of under 1 eV in the volume is within the method's error, so even its sign is unsure."]}, "run_times": {"this_property": ["r²SCAN+rVV10 relaxation in a fixed cell, 9 runs (54 atoms, 36 k-points): from 73 s to 5.0 min (both of those: 8 steps) on 16 vCPUs, summing to 30 min.", "r²SCAN+rVV10 single point with band energies, 3 runs (54 atoms, 9 k-points, bands at 14 k-points): 13 to 35 s each on 16 vCPUs, summing to 73 s.", "Together these used 8.2 vCPU-hours."]}}